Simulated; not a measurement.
{"formula": "Pt2MnGa", "space_group": "I4/mmm", "property": "optical response and colour of a metal", "method": {"name": "r²SCAN", "program": "dft", "known_error": "In our tests on 21 metals, its reflectance near 633 nm missed the measured one by 4 percentage points in the median, but by 19 to 28 in copper, TiN and AuAl₂, and in an earlier test by 38 in VN."}, "notes": ["The spectrum is that of independent particles, without local fields or spin–orbit coupling. The free electrons' damping isn't calculated, but taken as 0.1 eV. The transitions between bands are smeared by 0.1 eV, and their lifetimes, which would smooth peaks and dips, are left out.", "A reflectance is a flat surface's at normal incidence, and the colour is that of its mirror reflection in daylight. They and ε are means over polarisations. The film is free-standing and has that mean ε, and the sunlight is AM1.5G. The sphere is far smaller than the wavelength, and a value for a range is a mean over photon energy.", "These are the figures of the magnetic order that is given, and can change much with that order. The plasma energy and colour can be far off if the moments are false.", "The lowest plasmon is taken as the first energy at which ε₁ rises through zero with an ε₂ under 2, or under 5 if that zero is sharp.", "The remaining notes are on the crystal's structure and ground state.", "r²SCAN can give a metal moments that are too large, or that the real one lacks, and can choose the wrong order."], "caution": "The crystal's structure or ground state is in some doubt; see the notes after the results.", "structure": {"cell": {"a": 4.01, "c": 7.286}, "sites": [["Pt", "4d", 0, 0.5, 0.25], ["Mn", "2a", 0, 0, 0], ["Ga", "2b", 0, 0, 0.5]], "relaxed_in": "r²SCAN", "starting_structure": "a calculated one from the Open Quantum Materials Database"}, "values": {"unscreened_plasma_energy_of_free_electrons_eV": 6.05, "least_unscreened_plasma_energy_over_polarisations_eV": 4.68, "polarisation_of_plasmon_and_onset": "along c", "lowest_plasmon_eV": null, "interband_onset_eV": null, "reflectance_percent": {"450 nm": 47, "550 nm": 53, "633 nm": 55, "650 nm": 55}, "permittivity_at_633_nm": {"ε1": 0.5, "ε2": 17}, "interband_ε2": {"0.5 eV": 19, "0.75 eV": 18, "1 eV": 19, "1.25 eV": 18, "1.5 eV": 18, "2 eV": 17, "3 eV": 15, "5 eV": 9.3}, "colour_CIELAB": {"L*": 77, "a*": 1, "b*": 5, "C*": 5}, "sunlight_absorbed_by_an_opaque_piece_percent": 42, "daylight_through_a_10_nm_film_percent": 28, "width_of_hyperbolic_range_eV": 0.0, "absorption_of_a_small_sphere_in_water_um2_per_um3": {"400 to 700 nm": 16, "700 to 1350 nm": 5.4}, "mean_interband_ε2_from_800_to_2500_nm": 18}, "ground_state": {"method": "r²SCAN", "program": "dft", "energy_above_hull_meV_per_atom": 31, "magnetic_order": "ferromagnetic"}, "notes_on_the_results": {"notes": ["The free electrons' plasma energy is 6.05 eV (4.7 across c and 8.1 along c). The plasmon is given for light polarised along c, where the crystal conducts best. That polarisation's ε₁ first rises through zero at 3.19 eV, but with an ε₂ of 9.6 that is too damped to count as a plasmon. That polarisation has no plasmon up to 24 eV.", "For light polarised along c, the ε₂ of the transitions between bands is already over 1 at 0.3 eV, the lowest energy that is looked at, so no onset is given.", "At 633 nm, by axis, ε is 5.9 + 19i across c and −10 + 14i along c. Depending on the polarisation, it reflects 49% across c and 66% along c, a contrast of 17 points.", "The absorption of a small sphere of it in water has no strong, clear peak between 0.5 and 5 eV, but rises to 51 μm² per μm³ by 5 eV. The sphere's plasmon needs ε₁ near −3.5 and a small ε₂.", "From 0.99 eV to 3.18 eV, ε₁ is negative for one polarisation and positive for another, and that is the widest of several such stretches. But to count as hyperbolic it has to be larger in size than ε₂ in both, and no such range is 0.05 eV wide. Within that stretch it comes nearest at 1.76 eV, where ε is 6.4 + 20i across c and −12 + 16i along c.", "The remaining notes are on the crystal's structure and ground state.", "Learned potentials relaxed some other structures of this formula and put them higher, and DFT didn't calculate them, so one may still be lower."]}, "run_times": {"this_property": ["r²SCAN single point with independent-particle optics (4 atoms, 3,456 k-points, 70 bands, k·p interpolation between the k-points, spin-polarised): 2.4 min on 4 vCPUs (AMD EPYC)."]}}